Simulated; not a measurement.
{"formula": "Mg2HgTe3", "space_group": "Cc", "property": "point defect", "of": {"defect": "Mg vacancy", "site": ["Mg", "4a", 0.0044, 0.2496, 0.5006]}, "method": {"name": "HSE06 supercell at one k-point, with the atoms held where r²SCAN+rVV10 left them after a search in PBEsol, and corrected for its size", "program": "VASP 6.6.1, with our DFT code for the band gap and the permittivities, and pydefect 0.10.1 for the correction", "known_error": "This sort of defect wasn't checked systematically, but donors' levels deeper than 0.1 eV were 0.3 eV from measured ones on average, and anion vacancies' 0.5 eV; it binds localised holes less deeply than our study in r²SCAN, by up to 2 eV in the widest gaps."}, "notes": ["Charges from +4 to −2 were calculated, in a supercell of 48 atoms whose images lie 12.1 Å apart. There, at one mean-value k-point, away from Γ, VASP relaxed 39 defect structures with PBEsol, and then, with r²SCAN+rVV10, the best at each charge that the defect held. A relaxation stops, often at its first step in the second functional, once it is predicted to gain under 4 meV more in the first or 8 meV in the second, and that gain is counted. One that runs out of steps may have up to 50 meV left. The size correction (after Kumagai and Oba) uses a static permittivity of 10.3 to 11.1 by axis. Of two sites it is on the one that is lowest at a charge of −2, by 0.01 eV in PBEsol. Its other charges were started only there, and on another site its levels may differ.", "The remaining notes are on the crystal's structure and ground state.", "The gap in r²SCAN+rVV10 is typically 20 to 30% too narrow, by our tests.", "With spin–orbit coupling a gap in r²SCAN+rVV10 is usually too narrow, so it needn't be nearer the real one than the gap without."], "caution": "Some of these results are doubtful; see the notes after them.", "values": {"host_band_gap_eV": 2.08, "stable_charges": [2, 0, -2], "further_charges_may_be_stable": true, "transition_levels": [{"charges": "+2/0", "above_valence_band_eV": 0.62, "below_conduction_band_eV": 1.46}, {"charges": "0/-2", "above_valence_band_eV": 0.75, "below_conduction_band_eV": 1.32}]}, "structure": {"cell": {"a": 7.917, "b": 13.709, "c": 7.936, "beta": 109.59}, "sites": [["Mg", "4a", 0, 0.0827, 0], ["Mg", "4a", 0.0044, 0.2496, 0.5006], ["Hg", "4a", 0.0025, 0.4159, 0.9991], ["Te", "4a", 0.3739, 0.0854, 0.1207], ["Te", "4a", 0.3771, 0.253, 0.6286], ["Te", "4a", 0.3832, 0.4161, 0.128]], "relaxed_in": "r²SCAN+rVV10", "starting_structure": "a calculated one from the Alexandria database"}, "ground_state": {"method": "r²SCAN+rVV10", "program": "our DFT code", "energy_above_hull_meV_per_atom": 12, "magnetic_order": "none"}, "notes_on_the_results": {"notes": ["VASP then ran HSE06 on five of the defect's structures and on the perfect cell, with the atoms held. Those are the states that were stable in r²SCAN or might become so, and the hybrid hasn't tested any other charge. The valence-band top is the perfect cell's highest level, moved by r²SCAN's step from its k-point to the true top, and the gap of 2.1 eV is HSE06's by our DFT code. These values leave out spin–orbit coupling, which narrows the ground state's gap by 0.24 eV.", "As the Fermi level rises through the gap, the defect's charge goes from +2 to 0, then −2. (+2/0) lies 0.62 eV above the valence-band top and 1.46 eV below the conduction-band bottom. It takes more than one electron at once, and there the charge +1 lies at most 0.62 eV higher (which is what a free hole adds to the charge of 0), so the size of any negative U isn't known. (0/−2) lies 0.75 eV above the valence-band top and 1.32 eV below the conduction-band bottom. It takes more than one electron at once, but there the charge −1 lies 0.07 eV higher, so near that a negative U isn't shown.", "Counting from the valence-band top, the study from r²SCAN+rVV10's energies, in the same gap, has (+2/−1) unsettled at 0.45 eV; (−1/−2) at 0.93 eV. That study's energy at a charge of −1 isn't plain r²SCAN's, whose self-interaction tends to spread a carrier. The trapped hole's energy is taken from its orbital, as calculated in the same structure without that carrier.", "At a charge of −2, its 4 nearest Te (at first 2.78 Å away) move about 0.25 Å inwards. At a charge of 0, one Te atom nearby moves 1.1 Å towards the site, and then has 1 Hg at 2.84 Å, 1 Te at 2.87 Å and 1 Mg at 2.91 Å, while one other Te atom moves 0.7 Å. At a charge of +2, one Te atom nearby moves 3.4 Å, into the empty site, and then has 3 Te at 2.96 Å.", "With self-interaction taken out, the study in r²SCAN traps a hole 0.93 eV from the valence-band top, at a charge of −1. Methods can differ by half an eV or more on such a carrier, even on one structure.", "At a charge of 0 at least one starting structure didn't settle, or rearranged the whole cell, and is left out. At a charge of 0 or above, the vacancy's holes can bond the anions around it in many ways. So further starting structures brought those anions together, or moved one towards the empty site. The most promising new structures, if any, were also relaxed in r²SCAN+rVV10, and count where it finds them clearly lower. A still lower one isn't ruled out.", "At a charge of +2 it has in effect become Te on Mg's site beside a vacancy of Te. No barrier to that change was calculated, so a plain vacancy may persist, with other levels. Only the nearest neighbours are listed, so longer bonds may be left out."]}, "run_times": {"this_property": ["Our DFT code, r²SCAN single point, 2 runs (12 atoms): 13 s (3×3×3 k-mesh) and 30 s (96 k-points) on 4 vCPUs (AMD EPYC).", "Our DFT code, r²SCAN single point with band energies (12 atoms, 3×3×3 k-mesh, bands at 80 k-points): 18 s on 16 vCPUs (AMD EPYC).", "Our DFT code, r²SCAN single point with band energies, 4 runs (12 atoms): from 15 s (3×3×3 k-mesh, bands at 8 k-points) to 34 s (60 k-points, bands at 4 k-points) on 4 vCPUs (AMD EPYC), summing to 85 s.", "Our DFT code, HSE06 single point with band energies (12 atoms, 3×3×3 k-mesh, bands at 3 k-points): 2.5 min on 16 vCPUs (AMD EPYC).", "Our DFT code, r²SCAN DFPT Γ-point phonons, permittivity and Born charges with their ground state (12 atoms, 36 k-points, 6×6×6 k-mesh for the density and further k-points of its own for the field's response): 3.6 min on 16 vCPUs (AMD EPYC).", "pydefect, finite-size charge corrections, 44 runs: 2 to 4 s each on 4 vCPUs (AMD EPYC), summing to 2.0 min.", "Its runs, timed or not, include those on the perfect crystal, and the semilocal search for the defect's structures."]}}